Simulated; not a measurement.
{"formula": "Cs4Mg3F10", "space_group": "Cmce", "property": "refractive index and optical absorption", "method": {"name": "r²SCAN by independent particles, moved to HSE06's gap, without excitons, local fields, phonons or spin–orbit coupling", "program": "dft", "known_error": "In our tests on 54 crystals with direct gaps over 1.2 eV, it missed the refractive index measured below the gap by 3% on average, while Abbe numbers were about a quarter too high, and absorption near the edge was often only half the measured."}, "notes": ["The onsets rest on HSE06's gap, which is too narrow in such halides, and leave out excitons, which lower a real edge and so take back part of that error. In our tests on five, that gap lay from 1.5 eV under the measured edge of absorption to 0.3 above it.", "The remaining notes are on the crystal's structure and ground state.", "The gap of a halide in r²SCAN is typically 25 to 35% too narrow, by our tests."], "values": {"refractive_index_at_long_wavelengths": 1.48, "electronic_permittivity": 2.19, "refractive_index_at_589_nm": 1.49, "birefringence_at_long_wavelengths": 0.003, "birefringence_at_589_nm": 0.003, "abbe_number": 93, "onset_of_direct_absorption_at_1_per_μm_eV": 8.74, "onset_above_band_gap_eV": 0.2, "onset_of_direct_absorption_at_10_per_μm_eV": 9.55, "direct_absorption_at_589_nm_per_μm": 0, "efficiency_of_an_ideal_solar_cell_0.5_μm_thick_by_direct_absorption_percent": 0.0}, "structure": {"cell": {"a": 6.127, "b": 14.559, "c": 13.628}, "sites": [["Cs", "8f", 0, 0.0509, 0.3612], ["Cs", "8f", 0, 0.246, 0.1071], ["Mg", "4a", 0, 0, 0], ["Mg", "8f", 0, 0.1166, 0.8427], ["F", "8e", 0.25, 0.3902, 0.25], ["F", "8f", 0, 0.0257, 0.1428], ["F", "8f", 0, 0.2478, 0.8518], ["F", "16g", 0.2101, 0.0962, 0.96]], "relaxed_in": "r²SCAN", "starting_structure": "a measured one from the Crystallography Open Database"}, "ground_state": {"method": "r²SCAN", "program": "dft", "energy_above_hull_meV_per_atom": 0, "magnetic_order": "none"}, "notes_on_the_results": {"notes": ["Every transition is moved up by 1.19 eV, which makes the least direct gap 8.57 eV, as in HSE06. The band gap in HSE06 is 8.54 eV, and without phonons nothing is absorbed between the two.", "The transition across r²SCAN's least direct gap, at Γ, is allowed: its Kane energy 2|p|²/m is 1.02 eV, as a mean over polarisations (3.1 along a, 0.00 along b and 0.00 along c). That is summed over the 4 transitions within about 0.03 eV of the lowest.", "Some polarisation reaches 1 per μm at 8.63 eV, and at 8.88 eV all of them do, a spread of 0.25 eV. By axis, it is first reached at 8.63 eV along a, 8.88 eV along b and 8.76 eV along c.", "Up to 16 eV, the mean ε₂, smoothed by 0.1 eV, has peaks of 2.0 at 12.0 eV and 4.6 at 15.6 eV."]}, "run_times": {"this_property": ["HSE06 single point with band energies (34 atoms, 12 k-points, bands at 4 k-points): 47 s on 16 vCPUs (AMD EPYC).", "r²SCAN single point with independent-particle optics, 2 runs (34 atoms, 24 k-points): 52 s (1 k-point for the optics, 87 empty bands) and 21 min (138 empty bands, k·p interpolation between the k-points) on 4 vCPUs (AMD EPYC).", "Together these used 1.7 vCPU-hours."]}}